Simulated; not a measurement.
{"subject": "A step of wet etching: the Si–O bond of SiH(OH)₂–OSiH₃, attacked in water by H₃O⁺ (hydrolysis), with 3 further water molecules", "context": "The cluster is a free molecule that stands for one site of hydrogen silsesquioxane, with no lattice to hold it. The etchant is met in acid baths. Clusters and etchants are crossed systematically, so this needn't be a workable etch, and one step's rate isn't a film's etch rate.", "cluster_smiles": "O[SiH:1](O)[O:2][SiH3]", "etchant_smiles": "[OH3+:3]", "numbered_atoms": "1 is the centre, 2 leaves it, and 3 or an atom like it attacks. Protons on N, O, S and halogens are free to move, so the names are of the starting forms.", "total_charge": 1, "method": {"search": "A learned potential (OrbMol-v2), with a correction for the solvent that we fitted to DFT, searched at random for the complexes, intermediates and saddles, with protons passing directly or by way of the other molecules. It kept only paths on which the named etchant breaks the named bond, though a water may bind the centre too, and which leave the cluster's other bonds whole. So an attack by another of the molecules, on another bond or on a capping group may be faster. Most of that search ran on a quicker network that we taught to copy the potential, which then refined the lowest. All structures are closed shells, so no path by way of radicals, or of the solid's own electrons and holes, was searched.", "structures_and_vibrations": "B3LYP-D4 in PySCF, in a C-PCM continuum of water with SMD's radii (but at least 2 Å for metals), then converged the lowest candidates, followed each saddle downhill to both its ends by relaxations in short steps, and gave the vibrations, by differences of its forces. Its basis is def2-SVP on H to F, and def2-TZVP on heavier atoms without the main groups' f functions, with diffuse functions on N, chalcogens and halogens. Every structure, vibration and energy here is from DFT or beyond. ", "energies": "Final energies are single points by PySCF, in the def2-TZVPD basis with density fitting, in SMD's continuum of water at 25 °C, with SMD18's radii for Br and I and at least 2 Å for each metal. Elements past Kr have def2's scalar-relativistic core potentials, and there is no other relativity, no spin–orbit coupling and no counterpoise correction. The second continuum is C-PCM, with 1.2 times the van der Waals radii (1.32 Å for H, and at least 2.4 Å for metals) and no surface tensions. The values in a vacuum are on the same structures. There most ions with two or more negative charges don't bind their last electrons, which only the basis holds in. CCSD(T) is a composite estimate of its basis limit in a vacuum, with ωB97M-V's solvation energy added: Hartree–Fock in quadruple zeta, MP2's correlation extrapolated from triple and quadruple zeta (both by PySCF), and Psi4's DLPNO-CCSD(T) less its local MP2 in triple zeta, with its normal cut-offs, but for a tight one on pairs and looser ones on triples. The bases are jun-cc-pV(n+d)Z for H, B to F and Al to Cl, cc-pwCVnZ for the d block, and aug-cc-pwCVnZ less its highest diffuse shell for the heavier p block, with core potentials from Cu on. The d block's outer cores and the heavier p block's d shells are correlated, and other cores are frozen. On 14 small reactions of ours, the local approximation was 0.014 eV (0.6% of their mean size) from canonical CCSD(T) on average, and at most 0.04 eV (3%), and bound every complex a little too weakly.", "charges_and_bond_orders": "Charges, Wiberg's bond orders (both in intrinsic atomic orbitals) and frontier levels are ωB97M-V's in SMD. Atoms are numbered by their lines in that point's own structure, and angles are in degrees.", "free_energies": "A free energy adds to each method's energy the zero-point and thermal terms of a rigid rotor and harmonic oscillator, with Grimme's free-rotor entropy for soft modes, at 1 mol/L. Each state is the lowest arrangement that was found for it, with no symmetry number or entropy of conformers, so values are for one bond. Changes of conformer and of hydrogen bonds, the moves of protons away from an intermediate's centre or within the reactants' and products' complexes, and a metal's uptake of water are all taken to be fast.", "barriers_and_rates": "The barrier is the largest rise in free energy along the path, from the separate reactants, their complex, or any intermediate that is reached before that rise's top. B3LYP-D4, with estimated thermal terms, judges which minima off the path are so reached. But where such a minimum seemed deep enough to raise the barrier, and its way in lay within about 30 kJ/mol of that top, ωB97M-V at 25 °C settles it for all methods. Every method's barrier is along the path that is lowest by ωB97M-V, which needn't be its own lowest. Rates are Eyring's, with no tunnelling or recrossing. The continuum is that of pure water at 25 °C at every temperature, which is a rough stand-in for a hot or concentrated bath, and its own entropy is counted in the energy. Bringing molecules together costs a gas's entropy here, so a barrier from the separate reactants probably grows too fast with temperature, by roughly 15 kJ/mol in 100 K, and these rates give no reliable activation energy."}, "known_errors": "These calculations missed their check against measurements, in every method. On 31 measured rates of molecules in water, ωB97M-V's barriers are 13 kJ/mol (17%) off on average, which is over a hundredfold in rate. It orders 49 of 53 clearly different pairs of molecules' rates rightly, but its differences are about as far off as the measured ones are large. Against 19 etch rates of Si, Ge and their compounds, each taken as one site's barrier, it's 27 kJ/mol (30%) off, and orders only 16 of 21 clear pairs rightly, so it doesn't predict selectivities. Its 22 activation energies are 30 kJ/mol (51%) too low on average. No molecule tested an oxidation, fluoride's attack on Si, or any bond of Si or Ge but Si–O, and nothing tested HfO₂, ZrO₂, a low-k film or any III–V compound but AlN. For Si–O bonds, ωB97M-V's barriers are 13 kJ/mol (19%) too high on average for four methylsiloxanes with H₃O⁺ and OH⁻, but 30 (30%) too low against six etch rates of silica. H₃O⁺ has to stay beside the bond, and one of its own few waters attacks, so its barrier is probably higher than in a bath. Water's own path also runs in such a bath, so a barrier above water's doesn't mean that this etchant slows the step. In our own tests, three new searches in place of the one, with an earlier and less thorough way of following them up, moved 102 barriers by 4 kJ/mol (6%) on average, 13 of them by over 10, and by at most 26. Converging and vibrating the structures again in a triple-zeta basis on every atom moved 21 smaller cases' barriers by 1.2 kJ/mol (1.4%) on average, and by at most 4. The forces leave out the grid's response. Adding it, on a finer grid, moved 34 structures' free energies by 0.3 kJ/mol on average (0.4% of a typical barrier), and by at most 3.", "separate_reactants": {"about": "The zero of every level is the cluster alone at 1 mol/L, and the etchant together with its waters at 1 mol/L, each in the continuum.", "cluster": {"centre": "Si2", "centre's_charge": 1.71, "centre's_neighbours": [{"atoms": "Si2–O4", "group": "O(Si), which leaves", "length_ang": 1.625, "bond_order": 0.73, "charge": -1.02, "hydrogen_bonds_accepted": 0}, {"atoms": "Si2–O1", "group": "OH", "length_ang": 1.64, "bond_order": 0.77, "charge": -0.91, "hydrogen_bonds_accepted": 0, "angle_from_the_leaving_atom": 112}, {"atoms": "Si2–O3", "group": "OH", "length_ang": 1.645, "bond_order": 0.74, "charge": -0.92, "hydrogen_bonds_accepted": 0, "angle_from_the_leaving_atom": 105}, {"atoms": "Si2–H7", "group": "H", "length_ang": 1.468, "bond_order": 0.84, "charge": -0.21, "angle_from_the_leaving_atom": 110}], "highest_filled_eV": -11.179, "lowest_empty_eV": 0.828}, "etchant_with_its_waters": {"molecules": "H₃O⁺ + 3 H₂O", "highest_filled_eV": -12.24, "imaginary_modes_counted_as_real_per_cm": ["30i"]}}, "mechanism": "associative: the centre takes a new group, and the bond breaks afterwards", "lowest_path_found": [{"point": "the reactants' complex", "molecules": "Si₂H₆O₃ + H₃O⁺ + 3 H₂O", "energy_without_thermal_terms_by_ωB97M-V_kJ_per_mol": -36.9, "centre": "Si2", "centre's_charge": 1.7, "centre's_neighbours": [{"atoms": "Si2–O4", "group": "O(Si), which leaves", "length_ang": 1.624, "bond_order": 0.75, "charge": -1.01, "hydrogen_bonds_accepted": 0}, {"atoms": "Si2–O1", "group": "OH", "length_ang": 1.632, "bond_order": 0.77, "charge": -0.91, "hydrogen_bonds_accepted": 1, "angle_from_the_leaving_atom": 112}, {"atoms": "Si2–O3", "group": "OH", "length_ang": 1.661, "bond_order": 0.69, "charge": -0.87, "hydrogen_bonds_accepted": 1, "angle_from_the_leaving_atom": 110}, {"atoms": "Si2–H11", "group": "H", "length_ang": 1.467, "bond_order": 0.85, "charge": -0.2, "angle_from_the_leaving_atom": 110}]}, {"point": "saddle 1", "what": "Between the two ends of its descents, Si2–O8 forms and H20 moves from O7 to O4.", "unstable_mode_per_cm": "304i", "that_mode_mostly_changes": ["O7–H20", "O4–H20"], "free_energy_at_25_C_kJ_per_mol": {"ωB97M-V": 84.0, "PBE0-D3(BJ)": 84.1, "r²SCAN-D4": 78.9, "LC-ωPBE-D3(BJ)": 85.0, "CCSD(T)": 89.2, "ωB97M-V in C-PCM": 82.6}, "energy_without_thermal_terms_by_ωB97M-V_kJ_per_mol": 15.5, "centre": "Si2", "centre's_charge": 1.64, "centre's_neighbours": [{"atoms": "Si2–O4", "group": "OH(Si), which leaves", "length_ang": 1.807, "bond_order": 0.46, "charge": -0.89, "hydrogen_bonds_accepted": 0}, {"atoms": "Si2–O1", "group": "OH", "length_ang": 1.655, "bond_order": 0.74, "charge": -0.91, "hydrogen_bonds_accepted": 0, "angle_from_the_leaving_atom": 91}, {"atoms": "Si2–O3", "group": "OH", "length_ang": 1.647, "bond_order": 0.75, "charge": -0.9, "hydrogen_bonds_accepted": 0, "angle_from_the_leaving_atom": 91}, {"atoms": "Si2–O8", "group": "OH₂", "length_ang": 1.988, "bond_order": 0.36, "charge": -0.7, "hydrogen_bonds_accepted": 0, "angle_from_the_leaving_atom": 175}, {"atoms": "Si2–H11", "group": "H", "length_ang": 1.465, "bond_order": 0.82, "charge": -0.23, "angle_from_the_leaving_atom": 92}], "other_changing_bonds": [{"atoms": "O4–H20", "length_ang": 1.146, "bond_order": 0.47}, {"atoms": "O7–H20", "length_ang": 1.282, "bond_order": 0.35}]}, {"point": "intermediate 1", "what": "an adduct", "molecules": "Si₂H₉O₄⁺ + 3 H₂O", "free_energy_at_25_C_kJ_per_mol": {"ωB97M-V": 79.0, "PBE0-D3(BJ)": 80.7, "r²SCAN-D4": 78.5, "LC-ωPBE-D3(BJ)": 80.7, "CCSD(T)": 83.0, "ωB97M-V in C-PCM": 75.4}, "energy_without_thermal_terms_by_ωB97M-V_kJ_per_mol": 12.9, "centre": "Si2", "centre's_charge": 1.64, "centre's_neighbours": [{"atoms": "Si2–O4", "group": "OH(Si), which leaves", "length_ang": 1.91, "bond_order": 0.39, "charge": -0.84, "hydrogen_bonds_accepted": 0}, {"atoms": "Si2–O1", "group": "OH", "length_ang": 1.64, "bond_order": 0.76, "charge": -0.91, "hydrogen_bonds_accepted": 0, "angle_from_the_leaving_atom": 86}, {"atoms": "Si2–O3", "group": "OH", "length_ang": 1.653, "bond_order": 0.74, "charge": -0.91, "hydrogen_bonds_accepted": 0, "angle_from_the_leaving_atom": 93}, {"atoms": "Si2–O6", "group": "OH₂", "length_ang": 1.882, "bond_order": 0.42, "charge": -0.7, "hydrogen_bonds_accepted": 0, "angle_from_the_leaving_atom": 177}, {"atoms": "Si2–H11", "group": "H", "length_ang": 1.466, "bond_order": 0.83, "charge": -0.22, "angle_from_the_leaving_atom": 89}]}, {"point": "saddle 2", "what": "Between the two ends of its descents, Si2–O4 breaks and H17 moves from O6 to O7.", "unstable_mode_per_cm": "516i", "that_mode_mostly_changes": ["O6–H17", "O7–H17"], "free_energy_at_25_C_kJ_per_mol": {"ωB97M-V": 83.5, "PBE0-D3(BJ)": 80.5, "r²SCAN-D4": 76.6, "LC-ωPBE-D3(BJ)": 82.5, "CCSD(T)": 89.4, "ωB97M-V in C-PCM": 80.7}, "energy_without_thermal_terms_by_ωB97M-V_kJ_per_mol": 21.2, "centre": "Si2", "centre's_charge": 1.65, "centre's_neighbours": [{"atoms": "Si2–O4", "group": "OH(Si), which leaves", "length_ang": 1.982, "bond_order": 0.34, "charge": -0.85, "hydrogen_bonds_accepted": 0}, {"atoms": "Si2–O1", "group": "OH", "length_ang": 1.657, "bond_order": 0.73, "charge": -0.9, "hydrogen_bonds_accepted": 0, "angle_from_the_leaving_atom": 84}, {"atoms": "Si2–O3", "group": "OH", "length_ang": 1.664, "bond_order": 0.71, "charge": -0.88, "hydrogen_bonds_accepted": 1, "angle_from_the_leaving_atom": 89}, {"atoms": "Si2–O6", "group": "OH", "length_ang": 1.785, "bond_order": 0.52, "charge": -0.77, "hydrogen_bonds_accepted": 1, "angle_from_the_leaving_atom": 179}, {"atoms": "Si2–H11", "group": "H", "length_ang": 1.467, "bond_order": 0.83, "charge": -0.22, "angle_from_the_leaving_atom": 86}], "other_changing_bonds": [{"atoms": "O6–H17", "length_ang": 1.211, "bond_order": 0.41}, {"atoms": "O7–H17", "length_ang": 1.203, "bond_order": 0.42}]}, {"point": "the products' complex", "molecules": "SiH₄O₃ + SiH₄O + H₃O⁺ + 2 H₂O", "energy_without_thermal_terms_by_ωB97M-V_kJ_per_mol": -20.1, "centre": "Si2", "centre's_charge": 1.71, "centre's_neighbours": [{"atoms": "Si2–O4", "group": "OH(Si), which leaves", "length_ang": 3.802, "bond_order": 0, "charge": -0.88, "hydrogen_bonds_accepted": 1}, {"atoms": "Si2–O1", "group": "OH", "length_ang": 1.62, "bond_order": 0.81, "charge": -0.92, "hydrogen_bonds_accepted": 0}, {"atoms": "Si2–O3", "group": "OH", "length_ang": 1.652, "bond_order": 0.72, "charge": -0.89, "hydrogen_bonds_accepted": 1}, {"atoms": "Si2–O8", "group": "OH", "length_ang": 1.653, "bond_order": 0.7, "charge": -0.88, "hydrogen_bonds_accepted": 1}, {"atoms": "Si2–H11", "group": "H", "length_ang": 1.469, "bond_order": 0.85, "charge": -0.21}]}], "barrier": {"range_over_the_methods_kJ_per_mol": 10.5, "that_range_as_percent_of_ωB97M-V's_barrier": 13, "by_ωB97M-V_it_runs": "from the separate reactants to saddle 1", "its_parts_by_ωB97M-V_kJ_per_mol": {"energy_in_a_vacuum": -2.3, "the_continuum": 17.8, "zero_point_energy": 9.3, "thermal_enthalpy": -5.7, "minus_T_times_entropy": 64.9}, "the_same_rise_by_the_structures'_B3LYP-D4_kJ_per_mol": 93.4}, "rates": [{"celsius": 25, "barrier_by_ωB97M-V_kJ_per_mol": 84.0, "log10_of_the_rate_per_second_with_1_mol_per_L_of_etchant": {"ωB97M-V": -1.9, "PBE0-D3(BJ)": -1.9, "r²SCAN-D4": -1.0, "LC-ωPBE-D3(BJ)": -2.1, "CCSD(T)": -2.9, "ωB97M-V in C-PCM": -1.7}, "log10_of_the_dilute_rate_constant_from_the_separate_reactants_by_ωB97M-V_L_per_mol_s": -1.9}, {"celsius": 80, "barrier_by_ωB97M-V_kJ_per_mol": 95.2, "log10_of_the_rate_per_second_with_1_mol_per_L_of_etchant": {"ωB97M-V": -1.2, "PBE0-D3(BJ)": -1.2, "r²SCAN-D4": -0.5, "LC-ωPBE-D3(BJ)": -1.4, "CCSD(T)": -2.0, "ωB97M-V in C-PCM": -1.0}}, {"celsius": 160, "barrier_by_ωB97M-V_kJ_per_mol": 111.4, "log10_of_the_rate_per_second_with_1_mol_per_L_of_etchant": {"ωB97M-V": -0.5, "PBE0-D3(BJ)": -0.5, "r²SCAN-D4": 0.1, "LC-ωPBE-D3(BJ)": -0.6, "CCSD(T)": -1.1, "ωB97M-V in C-PCM": -0.3}}], "net_reaction": {"about": "That bond's reaction with the neutral reagent, between separate molecules in the continuum with no explicit water, each at 1 mol/L but for water, which is pure. Against eight measured equilibria, ωB97M-V's net reactions are 28 kJ/mol (109%) too favourable for the four in which HF replaces a borate's OH, and 6 (47%) off on average for the rest.", "smiles": "O + O[SiH](O)O[SiH3] >> O[SiH3] + O[SiH](O)O", "free_energy_at_25_C_kJ_per_mol": {"ωB97M-V": 4.3, "PBE0-D3(BJ)": 4.6, "r²SCAN-D4": 3.9, "LC-ωPBE-D3(BJ)": 5.9, "CCSD(T)": 6.7, "ωB97M-V in C-PCM": 4.9}, "energy_without_thermal_terms_by_ωB97M-V_kJ_per_mol": 18.8}, "other_saddles_or_held_points": {"about": "These are the structures' own B3LYP-D4 energies, with no thermal terms, above the reactants' complex. None is on the paths above.", "list": [{"between": ["the reactants' complex", "an adduct"], "is_a_saddle": true, "energy_kJ_per_mol": 55.1, "changing_bonds_ang": ["Si–O 2.07", "O–H 1.24", "O–H 1.18"]}, {"between": ["intermediate 1", "an adduct"], "is_a_saddle": true, "energy_kJ_per_mol": 70.2, "changing_bonds_ang": ["Si–O 1.95", "O–H 1.18", "O–H 1.25"]}, {"between": ["intermediate 1", "an adduct"], "is_a_saddle": true, "energy_kJ_per_mol": 81.3, "changing_bonds_ang": ["O–H 1.25", "O–H 1.17", "O–H 1.92"]}, {"between": ["the reactants' complex", "the products' complex"], "is_a_saddle": true, "energy_kJ_per_mol": 100.6, "changing_bonds_ang": ["O–H 1.41", "O–H 1.21", "O–H 1.21", "O–H 1.08"]}]}, "starts_in_the_search": 9338, "series": ["Si–OSiH₃, with OH or H on the centre, in which what changes is the number of H groups on the centre", "SiH(OH)₂–OSiH₃ with each etchant"], "structures_ang": {"the separate cluster": ["O -1.277 1.884 0.457", "Si -0.528 0.517 0.965", "O -1.491 -0.809 0.823", "O 0.790 0.180 0.076", "Si 1.501 -0.727 -1.105", "H -1.636 1.933 -0.444", "H -0.141 0.790 2.353", "H -2.372 -0.798 1.228", "H 2.922 -0.323 -1.189", "H 0.829 -0.480 -2.403", "H 1.403 -2.166 -0.761"], "the reactants' complex": ["O 0.871 0.114 -1.511", "Si 1.622 -0.983 -0.563", "O 0.467 -2.111 -0.175", "O 2.206 -0.301 0.790", "Si 1.961 0.415 2.258", "O -1.987 0.766 1.178", "O -2.045 -1.316 -0.265", "O -0.213 2.264 -0.313", "O -1.664 -0.373 -2.614", "H 0.515 0.945 -1.092", "H 2.717 -1.616 -1.306", "H 0.705 -2.883 0.364", "H 0.717 -0.109 2.870", "H 3.124 0.104 3.119", "H 1.845 1.880 2.070", "H -1.342 1.362 0.724", "H -2.051 -0.476 0.353", "H -1.725 -1.021 -3.334", "H -2.021 -0.963 -1.233", "H -1.135 -1.727 -0.147", "H 0.409 2.831 0.171", "H -0.674 2.857 -0.928", "H -1.596 0.574 2.046", "H -0.703 -0.232 -2.462"], "saddle 1": ["O 0.341 1.007 1.085", "Si -0.174 -0.551 0.868", "O 0.040 -1.631 2.093", "O 1.405 -1.015 0.124", "Si 2.695 -1.906 0.754", "O -0.631 1.724 -2.062", "O 1.497 0.043 -2.057", "O -1.988 -0.095 1.543", "O -2.925 1.329 -0.429", "H -0.298 1.646 1.431", "H -0.910 -0.911 -0.347", "H -0.654 -1.730 2.760", "H 3.115 -1.317 2.042", "H 2.292 -3.317 0.921", "H 3.768 -1.787 -0.256", "H -3.254 2.209 -0.185", "H -0.277 2.573 -1.749", "H -2.157 1.497 -1.024", "H 0.713 0.660 -2.120", "H 1.491 -0.546 -0.919", "H -2.099 0.335 2.410", "H -2.450 0.489 0.852", "H -0.928 1.905 -2.969", "H 1.388 -0.612 -2.766"], "intermediate 1": ["O -0.795 0.639 -0.349", "Si 0.286 0.001 0.707", "O 1.611 -0.799 0.129", "O -0.790 -1.576 0.666", "Si -2.068 -1.913 -0.405", "O 1.371 1.533 0.832", "O -0.275 -3.299 2.465", "O -0.392 2.807 -1.995", "O 2.247 2.583 -1.314", "H -0.803 3.650 -1.745", "H 0.052 0.092 2.152", "H 1.463 -1.706 -0.178", "H -1.580 -1.809 -1.793", "H -3.201 -1.006 -0.146", "H -2.443 -3.309 -0.090", "H -0.576 -2.275 1.397", "H 1.018 2.267 1.364", "H 1.786 1.941 -0.024", "H 0.614 -3.675 2.360", "H -0.278 -2.897 3.349", "H -0.618 1.458 -0.868", "H -0.724 2.617 -2.888", "H 2.727 1.957 -1.879", "H 1.370 2.718 -1.747"], "saddle 2": ["O -1.466 0.882 0.632", "Si 0.128 0.762 0.194", "O 0.798 -0.756 0.059", "O -0.622 0.551 -1.629", "Si -2.247 0.382 -2.075", "O 0.823 0.958 1.826", "O 0.755 -0.637 3.635", "O 1.120 -2.650 2.046", "O 1.174 0.781 -3.443", "H -1.656 0.967 1.578", "H 0.836 1.928 -0.347", "H 0.578 -1.237 -0.752", "H -2.996 1.615 -1.763", "H -2.214 0.163 -3.539", "H -2.821 -0.792 -1.390", "H 0.892 1.867 2.159", "H 0.756 0.183 2.755", "H 0.069 0.643 -2.379", "H -0.128 -0.679 4.039", "H 0.901 -1.513 3.143", "H 2.022 -3.007 2.044", "H 1.072 -2.046 1.267", "H 1.161 0.050 -4.082", "H 1.065 1.585 -3.978"], "the products' complex": ["O -0.532 -1.935 -0.750", "Si -1.519 -0.877 -1.479", "O -0.767 0.071 -2.604", "O -0.592 0.762 1.824", "Si -0.722 -0.161 3.208", "O 0.748 2.195 -1.706", "O 2.059 -1.348 -0.101", "O -2.065 0.184 -0.335", "O 1.567 1.161 0.457", "H 0.401 -1.715 -0.505", "H -2.625 -1.635 -2.080", "H -0.466 -0.321 -3.440", "H -2.024 0.094 3.871", "H 0.395 0.261 4.079", "H -0.610 -1.603 2.883", "H 0.222 1.479 -2.136", "H 0.741 1.063 1.044", "H 1.466 2.402 -2.325", "H 2.399 -1.861 0.651", "H 2.678 -1.517 -0.831", "H -1.209 0.569 1.068", "H -2.652 0.911 -0.596", "H 1.844 0.215 0.236", "H 1.261 1.605 -0.434"]}, "run_times": ["search by a learned potential (OrbMol-v2) plus a model of solvation (24 atoms): 698 s on 32 vCPUs (Intel Xeon).", "convergence of saddles, with the descents to their ends, by B3LYP-D4 in C-PCM water, in PySCF, 9 runs (24 atoms): 394 to 1,918 s each on 8 vCPUs (AMD EPYC, Intel Xeon).", "relaxation of the lowest candidates by B3LYP-D4 in C-PCM water, in PySCF, 3 runs (24 atoms): 245 to 411 s each on 8 vCPUs (AMD EPYC, Intel Xeon).", "vibrations by B3LYP-D4 in C-PCM water, in PySCF, 5 runs (24 atoms): 421 to 557 s each on 16 vCPUs (AMD EPYC, Intel Xeon).", "def2-TZVPD single points in PySCF, in four functionals in SMD water, and in ωB97M-V also in C-PCM and a vacuum, 11 runs (3 to 24 atoms): 18 to 686 s each on 4 vCPUs (AMD EPYC, Intel Xeon).", "search by a learned potential (OrbMol-v2) plus a model of solvation, 2 runs (11 to 13 atoms): 52 to 310 s each on 16 vCPUs (AMD EPYC).", "relaxation of the lowest candidates by B3LYP-D4 in C-PCM water, in PySCF, 5 runs (3 to 13 atoms): 17 to 135 s each on 4 vCPUs (AMD EPYC).", "vibrations by B3LYP-D4 in C-PCM water, in PySCF, 5 runs (3 to 13 atoms): 7 to 149 s each on 4 vCPUs (AMD EPYC, Intel Xeon).", "search by a learned potential (OrbMol-v2) plus a model of solvation, 3 runs (3 to 8 atoms): 10 to 155 s each on 4 vCPUs (AMD EPYC)."]}